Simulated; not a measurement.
{"formula": "Rb2MgNp2Se6", "space_group": "C2/m", "property": "effective masses", "method": {"name": "r²SCAN+rVV10 without spin–orbit coupling or phonons, as the bare bands' conductivity masses, averaged over each edge's carriers at 300 K", "program": "The DFT code and BoltzTraP2 26.3.1"}, "notes": ["A carrier's mass is the harmonic mean over directions.", "The distance to the next band is the least at one k-point, among the states within 0.1 eV of the edge.", "The moments are held in their order, which a real crystal may have lost at 300 K. Another order, even of nearly the same energy, can halve or double a heavy mass.", "Values are capped at 50 mₑ. A heavier mass is only rough, and the interpolation's noise can make it far too light.", "In reality an actinide's 5f bands are much changed by spin–orbit coupling and by correlation, which are left out, so the figures for any edge that is made of them are only a rough guide.", "The remaining notes are on the crystal's structure and ground state.", "A partly filled 5f shell has several states in r²SCAN, and a calculation can end in one that is up to 0.1 eV per atom above the lowest, with another gap and another ranking of the magnetic orders.", "The ground state's moments on neptunium are the spins alone, without the orbital moments that spin–orbit coupling brings. The real moments on neptunium, and their order, may be quite different, or they may vanish.", "r²SCAN puts the filled 5f levels of neptunium too high and the empty ones too low, so the real gap may be much wider than r²SCAN's.", "With spin–orbit coupling a gap in r²SCAN+rVV10 is usually too narrow, so it needn't be nearer the real one than the gap without.", "r²SCAN+rVV10 can choose the wrong magnetic order, or give one to a crystal that really has none."], "caution": "Some of these results are doubtful; see the notes after them.", "values": {"electron_mass_mₑ": 25, "electron_masses_by_direction_mₑ": {"along a": 17, "along b": 18, "normal to the ab plane": "over 50"}, "electron_density_of_states_mass_mₑ": 25, "effective_density_of_conduction_states_at_300_K_per_cm3": 3.1e+21, "distance_to_the_next_conduction_band_of_its_spin_eV": 0.0, "hole_mass_mₑ": 4.0, "hole_masses_by_direction_mₑ": {"along b": 2.6, "along a": 2.8, "normal to the ab plane": "over 50"}, "hole_density_of_states_mass_mₑ": 7.4, "effective_density_of_valence_states_at_300_K_per_cm3": 5.1e+20, "distance_to_the_next_valence_band_of_its_spin_eV": 0.0}, "structure": {"cell": {"a": 7.114, "b": 12.292, "c": 8.382, "beta": 106.24}, "sites": [["Rb", "4g", 0, 0.1656, 0], ["Mg", "2c", 0, 0, 0.5], ["Np", "4h", 0, 0.3334, 0.5], ["Se", "4i", 0.267, 0, 0.3099], ["Se", "8j", 0.2293, 0.1656, 0.6913]], "relaxed_in": "r²SCAN+rVV10", "starting_structure": "a calculated one from the Alexandria database"}, "ground_state": {"method": "r²SCAN+rVV10", "program": "dft", "energy_above_hull_meV_per_atom": 18, "magnetic_order": "antiferromagnetic"}, "notes_on_the_results": {"notes": ["Electrons: 16.6 mₑ along a, 17.8 along b and 410 normal to the ab plane, with a harmonic mean of 25.2. Their density-of-states mass, with all bands and valleys, is 24.9 mₑ. At the edge's own wavevector, the next band of its spin lies 0.01 eV higher. Among the states within 0.1 eV of the edge, that vertical distance falls to zero.", "Holes: 2.63 mₑ along b, 2.80 along a and 94 normal to the ab plane, with a harmonic mean of 4.01. Their density-of-states mass, with all bands and valleys, is 7.41 mₑ. At the edge's own wavevector, the next band of its spin lies 0.01 eV lower. Among the states within 0.1 eV of the edge, that vertical distance falls to zero.", "The gap of these bands, 1.39 eV, is well under HSE06's, 2.53, so their edges may be other states than the real ones, or have other shapes.", "The magnetic cell is twice as large as the crystal's primitive cell. That folds the bands, so the next band can be the same one, brought from another wavevector.", "The remaining notes are on the crystal's structure and ground state.", "The ground state's band edges weren't searched for again with spin–orbit coupling, so its gap with that may be too wide."], "on_the_method": {"known_error": "We have no test on magnets or on bands as narrow as its electrons' and holes', whose masses depend strongly on the functional, and whose real carriers often hop as small polarons."}}, "run_times": {"this_property": ["r²SCAN+rVV10 single point with band energies, 6 runs (22 atoms, 54 k-points, spin-polarised): from 5.2 min (bands at 1 k-point) to 13 min (bands at 320 k-points) on 16 vCPUs (Intel Xeon), summing to 59 min.", "BoltzTraP2, band interpolation and Boltzmann transport (22 atoms, 30 bands, 323 irreducible k-points): 9 s on 4 vCPUs (AMD EPYC).", "Together these used 16 vCPU-hours."]}}